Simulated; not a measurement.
{"formula": "CoInCrS3", "space_group": "P2_1/m", "property": "phonon spectrum", "method": {"name": "harmonic phonons by finite displacements in r²SCAN", "program": "The DFT code for the forces and phonopy 4.13 for the interpolation, with our own scripts for the force constants and sums", "known_error": "In our tests on crystals that r²SCAN makes magnetic metals, the highest optical frequency at Γ, without any longitudinal shift, was typically 4% from the measured one and at worst 19% (12 crystals), but it gave a stable ferromagnet (hcp Co) a large imaginary mode in two programs."}, "notes": ["The force constants are from frozen waves at 8 distinct wavevectors, on a superlattice that is at least 7 Å across. The softest waves were calculated again with more k-points.", "The electrons are smeared by 0.15 eV, which weakens any anomaly that comes from the Fermi surface.", "On a superlattice under 10 Å across the displacements may be off by 5% or more, since it has few of the long waves on which they rest.", "The sums over the modes are given whether or not the crystal survives to each temperature, and leave out anharmonicity, thermal expansion, the electrons' part and the spins' part.", "The k-points can move a metal's low modes far: in our tests a denser mesh raised one by half in one metal, and made a large imaginary one real in another.", "An instability that the Fermi surface causes between the calculated wavevectors could be missed, as could a weak one to a uniform strain.", "The Debye temperature is that of a Debye spectrum with the same mean frequency, and can lie far from the usual one, which rests on the sound waves.", "The dispersion's lines are in the reciprocal axes of the conventional cell, and run from Γ up to the wave that doubles the primitive cell. A point with * is interpolated, which is least sure for the lowest branches, and can make a real mode imaginary. On a superlattice under 10 Å across, a low mode with * can be off by half or more, as one was in our test of HfVGe.", "Wavevectors q are in the reciprocal axes of the conventional cell.", "The remaining notes are on the crystal's structure and ground state.", "Without a U, r²SCAN can turn an insulating sulfide or selenide with moments into a metal, as r²SCAN did GaV₄S₈ in our tests, though most such metals had no gap in HSE06 either.", "r²SCAN can give a metal moments that are too large, or that the real one lacks, and can choose the wrong order.", "r²SCAN puts the magnetic metals Cr, Fe and Co too low in energy beside many of their compounds, so this crystal's energy above the hull may be too high."], "caution": "Some of these results are doubtful; see the notes after them.", "values": {"has_imaginary_modes": false, "highest_frequency_cm-1": 375, "optical_frequencies_at_gamma_cm-1": [22, 26, 42, 42, 55, 69, 93, 96, 102, 117, 152, 161, 171, 186, 213, 221, 230, 252, 260, 261, 265, 265, 273, 281, 285, 288, 297, 306, 318, 320, 336, 360, 367], "frequencies_at_zone_boundary_cm-1": {"q = (1/2, 0, 0)": [17, 21, 25, 33, 38, 40, 52, 65, 71, 96, 98, 103, 118, 152, 163, 171, 183, 214, 217, 226, 255, 258, 262, 263, 266, 269, 280, 284, 288, 296, 306, 314, 320, 334, 367, 367], "q = (0, 1/2, 1/2)": [20, 20, 37, 37, 74, 74, 97, 97, 134, 134, 153, 153, 173, 173, 183, 183, 214, 214, 229, 229, 250, 250, 257, 257, 269, 269, 279, 279, 298, 298, 316, 316, 319, 319, 351, 351], "q = (0, 0, 1/2)": [20, 21, 30, 34, 40, 43, 61, 64, 65, 83, 93, 100, 120, 146, 147, 159, 196, 215, 223, 229, 249, 253, 265, 267, 267, 269, 285, 286, 291, 296, 307, 312, 324, 327, 359, 371], "q = (0, 1/2, 0)": [20, 20, 37, 37, 75, 75, 98, 98, 135, 135, 161, 161, 169, 169, 177, 177, 215, 215, 226, 226, 248, 248, 257, 257, 270, 270, 279, 279, 299, 299, 317, 317, 319, 319, 351, 351], "q = (1/2, 0, 1/2)": [21, 22, 29, 40, 51, 53, 61, 64, 72, 84, 95, 101, 123, 147, 149, 159, 194, 217, 220, 225, 250, 257, 263, 268, 269, 272, 281, 286, 289, 297, 307, 310, 326, 328, 355, 375], "q = (1/2, 1/2, 0)": [21, 21, 37, 37, 75, 75, 99, 99, 135, 135, 159, 159, 170, 170, 178, 178, 218, 218, 221, 221, 252, 252, 256, 256, 272, 272, 279, 279, 300, 300, 316, 316, 319, 319, 352, 352], "q = (1/2, 1/2, 1/2)": [21, 21, 37, 37, 76, 76, 99, 99, 134, 134, 152, 152, 172, 172, 184, 184, 216, 216, 224, 224, 250, 250, 257, 257, 274, 274, 279, 279, 300, 300, 315, 315, 321, 321, 351, 351]}, "dispersion_cm-1": {"(ζ, 0, 0)": {"ζ = 0": [0, 0, 0, 22, 26, 42, 42, 55, 69, 93, 96, 102, 117, 152, 161, 171, 186, 213, 221, 230, 252, 260, 261, 265, 265, 273, 281, 285, 288, 297, 306, 318, 320, 336, 360, 367], "ζ = 1/4*": [14, 15, 21, 33, 36, 37, 46, 55, 71, 95, 96, 103, 117, 152, 162, 171, 185, 213, 219, 228, 254, 259, 261, 266, 267, 269, 280, 286, 288, 296, 306, 316, 320, 335, 363, 368], "ζ = 1/2": [17, 21, 25, 33, 38, 40, 52, 65, 71, 96, 98, 103, 118, 152, 163, 171, 183, 214, 217, 226, 255, 258, 262, 263, 266, 269, 280, 284, 288, 296, 306, 314, 320, 334, 367, 367]}, "(0, ζ, 0)": {"ζ = 0": [0, 0, 0, 22, 26, 42, 42, 55, 69, 93, 96, 102, 117, 152, 161, 171, 186, 213, 221, 230, 252, 260, 261, 265, 265, 273, 281, 285, 288, 297, 306, 318, 320, 336, 360, 367], "ζ = 1/4*": [26, 35, 38, 47, 56, 57, 73, 88, 95, 114, 121, 150, 156, 158, 180, 184, 194, 207, 223, 229, 240, 246, 258, 260, 274, 279, 281, 282, 292, 300, 301, 315, 319, 333, 350, 361], "ζ = 1/2": [20, 20, 37, 37, 75, 75, 98, 98, 135, 135, 161, 161, 169, 169, 177, 177, 215, 215, 226, 226, 248, 248, 257, 257, 270, 270, 279, 279, 299, 299, 317, 317, 319, 319, 351, 351]}, "(0, 0, ζ)": {"ζ = 0": [0, 0, 0, 22, 26, 42, 42, 55, 69, 93, 96, 102, 117, 152, 161, 171, 186, 213, 221, 230, 252, 260, 261, 265, 265, 273, 281, 285, 288, 297, 306, 318, 320, 336, 360, 367], "ζ = 1/4*": [16, 18, 22, 31, 37, 40, 52, 58, 66, 84, 86, 112, 118, 147, 159, 160, 192, 214, 222, 229, 250, 257, 263, 265, 267, 271, 285, 287, 287, 296, 306, 314, 321, 333, 359, 369], "ζ = 1/2": [20, 21, 30, 34, 40, 43, 61, 64, 65, 83, 93, 100, 120, 146, 147, 159, 196, 215, 223, 229, 249, 253, 265, 267, 267, 269, 285, 286, 291, 296, 307, 312, 324, 327, 359, 371]}}, "density_of_states": {"bin_width_cm-1": 20, "percent_of_modes": [0, 9, 6, 5, 5, 3, 3, 5, 6, 4, 4, 6, 8, 9, 9, 8, 4, 4, 2]}, "mean_frequency_cm-1": 197, "mean_frequency_by_element_cm-1": {"Co": 188, "In": 45, "Cr": 214, "S": 246}, "debye_temperature_of_the_mean_frequency_K": 379, "widest_gap_cm-1": 13, "branch_groups": [{"branches": 34, "range_cm-1": [0, 336], "kinetic_energy_percent": {"S": 49, "In": 18, "Cr": 17, "Co": 16}}, {"branches": 2, "range_cm-1": [349, 375], "kinetic_energy_percent": {"S": 65, "Co": 29}}], "zero_point_energy_meV_per_atom": 36.7, "vibrational_free_energy_meV_per_atom": {"50 K": 36, "100 K": 31, "200 K": 12, "298 K": -17, "600 K": -148, "1000 K": -381}, "vibrational_entropy_J_per_K_mol_atoms": {"50 K": 5.2, "100 K": 12.1, "200 K": 24.1, "298 K": 32.8, "600 K": 49.4, "1000 K": 61.9}, "isochoric_heat_capacity_J_per_K_mol_atoms": {"50 K": 6.8, "100 K": 13.6, "200 K": 20.5, "298 K": 22.8, "600 K": 24.4, "1000 K": 24.7}, "isochoric_specific_heat_at_298_K_J_per_g_K": 0.424, "mean_on_site_force_constant_N_per_m": {"Co": 153, "In": 17, "Cr": 158, "S": 125}, "rms_displacement_along_one_axis_at_298_K_Å": {"Co": 0.101, "In": 0.226, "Cr": 0.092, "S": 0.1}, "rms_displacement_along_one_axis_at_0_K_Å": {"Co": 0.046, "In": 0.062, "Cr": 0.043, "S": 0.051}, "rms_displacement_by_axis_at_298_K_Å": {"Co": {"a": 0.112, "b": 0.094, "c": 0.088}, "In": {"a": 0.231, "b": 0.209, "c": 0.263}, "Cr": {"a": 0.096, "b": 0.08, "c": 0.089}, "S": {"a": 0.101, "b": 0.092, "c": 0.099}}}, "structure": {"cell": {"a": 7.64, "b": 3.528, "c": 9.478, "beta": 111.65}, "sites": [["Co", "2e", 0.0284, 0.25, 0.1025], ["In", "2e", 0.4868, 0.25, 0.7761], ["Cr", "2e", 0.9687, 0.25, 0.6564], ["S", "2e", 0.1673, 0.25, 0.9261], ["S", "2e", 0.2443, 0.25, 0.3342], ["S", "2e", 0.8369, 0.25, 0.3851]], "relaxed_in": "r²SCAN", "starting_structure": "a calculated one from the Alexandria database"}, "ground_state": {"method": "r²SCAN", "program": "dft", "energy_above_hull_meV_per_atom": 153, "magnetic_order": "antiferromagnetic"}, "notes_on_the_results": {"notes": ["The zone's boundary is listed only where a wave doubles the cell. The softest mode there has 82% of its kinetic energy on In, and moves the atoms mostly along b. In moves furthest.", "It's calculated as a metal, without LO–TO splitting, so if the real crystal has a gap, the top of each band of modes may be too low.", "The forces are those of its calculated antiferromagnetic order at 0 K."]}, "run_times": {"this_property": ["r²SCAN single point, 116 runs (spin-polarised): from 53 s (24 atoms, 144 k-points) to 14 min (48 atoms, 144 k-points) on 16 vCPUs, summing to 10 h.", "r²SCAN single point, 54 runs (48 atoms, 144 k-points, spin-polarised): 3.9 to 14 min each on 32 vCPUs, summing to 5.8 h.", "phonopy, phonon spectrum and thermal properties from given force constants (12 atoms): 2 s on 4 vCPUs (Intel Xeon).", "phonopy, phonon density of states from given force constants (12 atoms): 1 s on 4 vCPUs (Intel Xeon).", "phonopy, phonon dispersion from given force constants (12 atoms): 1 s on 4 vCPUs (Intel Xeon).", "Together these used 346 vCPU-hours."]}}